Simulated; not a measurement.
{"title": "A matched pair for the selective deposition of Ru: Ru(cymene)(chd), with no inhibitor, on Ru(0001) and on Ta₂O₅", "precursor": "Ru(cymene)(chd) [(1,3-cyclohexadiene)(p-cymene)ruthenium]", "co-reactant": "H₂ [hydrogen]", "series": ["Selective deposition: each precursor, with no inhibitor, on two surfaces. The first is bare Ru(0001), and the second is amorphous Ta₂O₅ with 4.7 OH per nm²", "Selective deposition: Ru(cymene)(chd) [(1,3-cyclohexadiene)(p-cymene)ruthenium], with no inhibitor, on two surfaces. The first is bare Ru(0001), and the second is each member in turn"], "method": "Plane-wave PAW DFT, on periodic slabs. Learned potentials quenched any glass and proposed the poses and paths, and r²SCAN+rVV10 refined the lowest, so it gives the structures, bond lengths and charges. The other functionals' energies are single points on those structures, with hybrids only where the slab has a gap. A lower pose or path may exist, and only a few sorts of first reaction were searched.", "known_errors": "Such calculations failed our test of whether they predict a measured selectivity. A kinetic rule, which we fixed beforehand, turned their energies into a call of growth on one surface, on the other, or with no selectivity. It was right for 22 of 50 published cases (44%), where always saying “no selectivity” is right for 25. Of the 25 selective cases it got 6 and had 3 backwards, and it called 9 of the other 25 selective. Where all the functionals agreed it was right for 19 of 38. On 24 further cases it got 11, as does that same guess. This tests the slabs, the energies and that rule together, and says nothing of any one energy's accuracy. The simpler comparisons of rates that are given here weren't tested themselves, and neither they nor the methods' agreement should be read as a forecast of whether or where a film grows. Each surface is one small, ideal patch, which is taken to stay as it is. A rate is that of the most reactive site that was found, however scarce, so a face with few such sites can seem as reactive as one with many. Steps, grain boundaries, dirt, later reactions, the precursor's decomposition in the gas and the growth of nuclei are left out, so a ratio of first steps' rates isn't a film's selectivity. This method's transition states missed our check against measurements: r²SCAN+rVV10 put 18 of 19, mostly of small molecules on silicon and metals, lower against the gas than experiments do, and was off by 0.38 eV on average (76% of their mean size, or 3.7 decades in a rate at 250 °C), and rev-vdW-DF2 by 0.30 eV (59%). A second check judged r²SCAN+rVV10's mean errors by pass marks that we fixed beforehand. Its measurements are mostly of small molecules, and its desorptions mostly of weakly bound ones, near 200 K. The 55 free-energy barriers to desorption from metals were 22% off, mostly too high, which passes, but is no better than guessing one value for all (rev-vdW-DF2 was 30% off, mostly too low, and misses). Without Au and Ag r²SCAN+rVV10's error is 32%, which would miss. The 31 on bare oxides and graphite were 18% off, which passes (rev-vdW-DF2 was 29% off, and misses). The 20 prefactors of desorption were 1.5 decades off, mostly too high, which only just passes, but is no better than guessing one value for all. The 16 free-energy barriers to a first reaction on metals were 26% off, mostly too low, which misses (rev-vdW-DF2 was 26% off, mostly too low, and misses). The 14 free-energy barriers to a layer's decomposition on metals were 51% off, mostly too high, which misses, and is no better than guessing one value for all (rev-vdW-DF2 was 50% off, and misses). The worst was four times too high, in a perfect layer that left its fragments no free site, and 3 more layers gave no value. The 10 chances that a precursor reacts at a collision were 4.2 decades off, too high in 8, which misses, and is no better than guessing one value for all (rev-vdW-DF2 was 4.0 decades off, too high in 8, and misses). About half of those references are our estimates from the dose that saturates a face, whereas the calculation is for its best site. The 12 chances that H₂ or CH₄ reacts at a collision with a metal were 1.6 decades off, too high in 12, which passes (rev-vdW-DF2 was 1.0 decades off, too high in 10, and passes). The 43 full layers' densities were 27% off, which misses. On metals the outcome was right for 42 of 43 molecules that react on heating, and 18 of 27 that leave whole, which misses. Another 5 of its slowest cases hadn't ended. No rate was checked for a precursor of Mo, Ru or Hf, on a native oxide, or for any precursor on a layer. The Ta₂O₅ slab isn't in its lowest form. The values here count from the slab as it was prepared, unless they say otherwise.", "definitions": "Energies are electronic ones, in eV, with no zero-point term. A binding energy, a top and a reaction energy count from the surface and the molecule apart, and are negative where they lie lower. A reaction's top is its highest saddle, or what stands in for one, and its products may lie higher still. Its barrier is that top above the whole molecule's bound state, as it's given. No barrier was searched between that state and the gas or a path's start, so the desorption barrier is taken as the binding's size. A reaction's values are those of the site where its path was followed, and its product may lie lower at another. A table of the fastest reaction's rates takes each method's own fastest at each temperature. A star marks what is bound to the surface, and ·H a molecule or ligand that has taken up a hydrogen.", "rates": {"about": "Rates are by transition-state theory, from each named method's energies on r²SCAN+rVV10's structures, with a value for each temperature. The spread is the range of the methods' logarithms. rev-vdW-DF2 and optB88-vdW are close kin, so their agreement shows little. Gases are ideal, with their translation, rigid rotation, symmetry number and spin. Calculated vibrations are r²SCAN+rVV10's harmonic ones, of the whole molecule and of the surface's light atoms that it engages. A small imaginary one counts as real, and any under 50 cm⁻¹ is raised to that. Estimated vibrations come from a rule of ours, which turns a gas's rigid motions into soft vibrations and is fitted to calculated ones, so their prefactors are only typical ones. On 919 calculated states, most of them outside that fit, it misses the free energy's thermal part by 12% on average (about 13-fold in a rate at 280 °C), and by far more with bulky ligands, so it's shifted to match a like calculated state where there is one. Where H₂ meets a precursor's fragment, the estimate for a top or an added product is instead the median of the like calculated ones, which misses those by 7% on average. Every site is taken to cover 0.2 nm², to match the calculated one, to ignore its neighbours and to trap each molecule that strikes it while it's empty. Desorption follows from that by detailed balance. “At once” marks a constant over kT/h, about 10¹³ s⁻¹, where this theory fails and no spread is given. A reaction's rate is how fast an unreacted site is converted for good, if that were its only reaction. A product can fall back until its by-product leaves, or until a further step uses it up, which is assumed to take a second. Only the time that a site spends unreacted is counted, so a rate can exceed that step's. An H atom that splits off an arriving molecule on a metal is assumed not to return. The rate includes the wait for a molecule, so it can't exceed the collisions, and methods that all reach that limit may still differ on the barrier. Tunnelling, other conformers and a weakly bound molecule's free gliding are left out, so the spread isn't the whole error. These are single steps on an ideal face, and not rates of growth.", "celsius": [150, 250, 350], "pressures_Pa": {"precursor": 10, "co-reactant": 100}}, "surfaces": {"Ru(0001)": {"is": "bare Ru(0001)", "work_function_eV": {"r²SCAN+rVV10": 5.15}}, "Ta₂O₅": {"is": "amorphous Ta₂O₅ with 4.7 OH per nm²", "note": "This is one patch of 1.3 nm² of one glass, whose sites differ from each other and from other patches'.", "slab's_band_edges_from_the_vacuum_eV": {"r²SCAN+rVV10": {"highest_filled": -6.63, "lowest_empty": -2.87}, "HSE06-D3(BJ)": {"highest_filled": -7.41, "lowest_empty": -2.54}}}}, "co_reactant_on_the_clean_surface": {"Ru(0001)": {"cell": "1.01 nm², 64 atoms before the gas, 3×3 k-points and 510 eV", "doubts": ["Some of these results are doubtful; see the notes after them."], "whole_molecule": {"shortest_distances_Å": {"its H to the face's Ru": 1.7}, "its_most_stretched_bond": "H–H, by 28%", "bader_charge_of_the_bound_molecule_e": -0.07, "binding_energy_eV": {"r²SCAN+rVV10": -0.68, "rev-vdW-DF2": -0.51, "optB88-vdW": -0.43, "spread": "0.25 eV (37%)"}, "vibrations": "calculated", "desorption": {"log10_prefactor_per_second_at_250_C": 14.7, "log10_rate_constant_per_second": {"r²SCAN+rVV10": [7.1, 8.5, 9.5], "rev-vdW-DF2": [9.1, 10.2, 10.9], "optB88-vdW": [10.1, 11.0, 11.6], "spread": [3.0, 2.5, 2.1]}}}, "fastest_reaction_by_r²SCAN+rVV10_at_250_C": {"equation": "H₂ → H* + H*", "doubts": ["Some of these results are doubtful; see the notes after them."], "sort": "scission of its H–H bond", "lengths_at_its_top_Å": {"H–H, parting": 1.17}, "bader_charge_of_the_gas's_atoms_at_its_end_e": -0.56, "barrier_eV": {"r²SCAN+rVV10": 0.02, "rev-vdW-DF2": 0.03, "optB88-vdW": 0.04, "spread": "0.02 eV"}, "top_eV": {"r²SCAN+rVV10": -0.66, "rev-vdW-DF2": -0.48, "optB88-vdW": -0.38, "spread": "0.28 eV (42%)"}, "reaction_energy_eV": {"r²SCAN+rVV10": -1.38, "rev-vdW-DF2": -1.17, "optB88-vdW": -1.04, "spread": "0.34 eV (25%)"}, "vibrations": "calculated", "notes_on_the_results": {"doubts": ["By r²SCAN+rVV10 at 250 °C its H could return within a second, so its rate holds only if that H is carried off."]}}, "log10_rate_of_the_fastest_reaction_per_site_per_second": {"r²SCAN+rVV10": [6.3, 6.2, 6.2], "rev-vdW-DF2": [6.3, 6.2, 6.2], "optB88-vdW": [6.3, 6.2, 6.2], "spread": [0.0, 0.0, 0.0]}, "notes_on_the_results": {"doubts": ["The bound molecule has a bond far longer than in the gas (H–H, by 28%), so it's only loosely called whole."]}}}, "co_reactant_on_what_the_precursor_leaves_at_250_C": {"Ta₂O₅": {"the_fragment": "It's the product of O–H* + Ru(cymene)(chd) → O–Ru(cymene)(chd·H)*. The fragment is taken as given. By r²SCAN+rVV10 at 250 °C and 10 Pa it forms at 10^2.0 s⁻¹ for each site, and falls back at 10^9.0 s⁻¹. ·H₂ marks a ligand that has taken up two hydrogens. An atom that is called the face's may be the fragment's.", "cell": "1.27 nm², 141 atoms before the gas, 1×1 k-points and 540 eV", "whole_molecule": {"shortest_distances_Å": {"its H to the face's H": 2.12}, "bader_charge_of_the_bound_molecule_e": 0.0, "binding_energy_eV": {"r²SCAN+rVV10": -0.14, "rev-vdW-DF2": -0.12, "optB88-vdW": -0.16, "HSE06-D3(BJ)": -0.15, "ωB97M-V": -0.16, "spread": "0.04 eV (29%)"}, "vibrations": "calculated", "desorption": {"log10_prefactor_per_second_at_250_C": 13.4, "log10_rate_constant_per_second": {"r²SCAN+rVV10": [12.9, 13.0, 13.1], "rev-vdW-DF2": ["at once", "at once", "at once"], "optB88-vdW": [12.7, 12.8, 12.9], "HSE06-D3(BJ)": [12.7, 12.9, 12.9], "ωB97M-V": [12.6, 12.8, 12.9]}}}, "fastest_reaction_by_r²SCAN+rVV10_at_250_C": {"equation": "Ru(cymene)(chd·H)* + H₂ → Ru(chd·H)(H₂)* + cymene, with the co-reactant's H–H bond parted", "doubts": ["Its top is the highest structure on the lowest way through all that DFT's search calculated, and may be no true saddle.", "Some of these results are doubtful; see the notes after them."], "sort": "displacement of the fragment's cymene", "lengths_at_its_top_Å": {"Ru–C, parting": 2.12, "Ru–H, forming": 2.95}, "barrier_eV": {"r²SCAN+rVV10": 1.12, "rev-vdW-DF2": 1.15, "optB88-vdW": 1.08, "HSE06-D3(BJ)": 1.18, "ωB97M-V": 1.36, "spread": "0.28 eV (25%)"}, "top_eV": {"r²SCAN+rVV10": 0.98, "rev-vdW-DF2": 1.03, "optB88-vdW": 0.93, "HSE06-D3(BJ)": 1.03, "ωB97M-V": 1.2, "spread": "0.27 eV (28%)"}, "reaction_energy_with_the_by_product_in_the_gas_eV": {"r²SCAN+rVV10": 1.08, "rev-vdW-DF2": 1.01, "optB88-vdW": 1.23, "HSE06-D3(BJ)": 1.2, "ωB97M-V": 1.37, "spread": "0.36 eV (33%)"}, "desorption_barrier_of_the_by_product_eV": {"r²SCAN+rVV10": 1.06, "rev-vdW-DF2": 0.89, "optB88-vdW": 1.26, "HSE06-D3(BJ)": 1.27, "ωB97M-V": 1.21, "spread": "0.38 eV (36%)"}, "vibrations": "calculated and estimated", "log10_prefactor_per_second_at_250_C": 12.7, "notes_on_the_results": {"doubts": ["An approximate top stands in for its transition state, so its rate is rough.", "Its top has no imaginary vibration among the atoms that were moved, so it's very flat, or needs more of the face to move."]}}, "log10_rate_of_the_fastest_reaction_per_site_per_second": {"r²SCAN+rVV10": [-7.2, -4.8, -3.2], "rev-vdW-DF2": [-7.0, -4.8, -3.3], "optB88-vdW": [-6.6, -4.3, -2.8], "HSE06-D3(BJ)": [-6.9, -4.8, -3.3], "ωB97M-V": [-6.4, -4.4, -3.0], "spread": [0.8, 0.5, 0.5]}, "other_reactions": [{"equation": "Ru(cymene)(chd·H)* + H₂ → RuH(cymene)* + chd·H₂", "doubts": ["Some of these results are doubtful; see the notes after them."], "r²SCAN+rVV10": {"top_eV": 0.91, "reaction_energy_with_the_by_product_in_the_gas_eV": 0.54}, "notes_on_the_results": {"doubts": ["A stretch of its way has no located saddle, and a higher one may lie there."]}}, {"equation": "Ru(cymene)(chd·H)* + H₂ → RuH(cymene)(chd·H)* + H*, with that H on an atom that held the fragment, and then RuC₁₆H₂₄ leaves to the gas", "doubts": ["Some of these results are doubtful; see the notes after them."], "r²SCAN+rVV10": {"top_eV": 0.93, "reaction_energy_with_the_by_product_in_the_gas_eV": 0.96}, "notes_on_the_results": {"doubts": ["Its by-product was taken away and the rest relaxed. A short scan of any bond that held it met nothing harder than the reaction itself, but no saddle was searched for, so the rate is an upper limit."]}}]}}, "comparison": {"about": "These are calculated steps on ideal slabs, and no forecast of whether or where a film grows, even where the methods agree. A rule that we built on such steps called 22 of 50 published cases of selective deposition rightly (44%), where always saying “no selectivity” gets 25. What follows comes from the same states as the rates above. The precursor's uptake is how often an empty site gains it for at least a second. Where the bound molecule stays that long, every collision is assumed to count, less any that a calculated saddle before that state turns back. Otherwise it's the collisions times the chance of its likeliest reaction that leaves its central atom there. It has a range where a product can fall back or carry that atom off, or where the whole molecule, if it ignored its neighbours, would fill most sites but leaves within a second, as the further step that uses that state up takes a second or no time. Where r²SCAN+rVV10 has a by-product leave within that second, its calculated exit is the further step, and gives no range.", "log10_of_the_precursor's_uptake_on_Ru(0001)_over_that_on_Ta₂O₅": {"r²SCAN+rVV10": ["0.0 to 8.9", "2.1 to 11.2", "2.9 to 12.7"], "rev-vdW-DF2": ["3.8 to 12.6", "4.4 to 14.2", "4.8 to 15.2"], "optB88-vdW": ["0.0 to 6.2", "0.6 to 9.0", "1.6 to 10.9"], "spread": [6.4, 5.2, 4.3]}, "at_250_C": "By r²SCAN+rVV10, on Ru(0001) the precursor binds by 3.4 eV and stays, and is assumed to be taken up at every collision, which is an upper limit, as any barrier on its way in is left out. On Ru(0001) its bound state already has a bond far longer than in the gas, and so is partly reacted. On Ta₂O₅ the precursor is taken up by reacting (O–H* + Ru(cymene)(chd) → O–Ru(cymene)(chd·H)*), at about 10^-7 s⁻¹, or at about 10^2 s⁻¹ if that product, which can fall back, is used up at once. On Ta₂O₅ that reaction may have an easier way than the one that is given, so the rate may be too low. Its calculated uptake is at least tenfold faster on Ru(0001) by r²SCAN+rVV10 and rev-vdW-DF2, but left undecided between the two by optB88-vdW."}}